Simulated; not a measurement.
{"formula": "PbB4O7", "space_group": "Pmn2_1", "property": "piezoelectric response", "method": {"name": "r²SCAN, from the Berry phases and stresses of strained cells, the Born charges and the vibrations at Γ, at 0 K", "program": "dft", "known_error": "In our tests of r²SCAN on three crystals like wurtzite, d₃₃ was 2 to 20% from the measured one, and a soft crystal's coefficients, or those whose electrons' and atoms' parts largely cancel, can be much further off."}, "notes": ["The coefficients are the independent ones of one domain, in Voigt's notation, with x along a and y in the plane of a and b. e is for a held strain, and d for a free crystal. Both change sign in the inverted crystal.", "The values leave out spin–orbit coupling.", "The remaining notes are on the crystal's structure and ground state.", "The gap in r²SCAN is typically 20 to 30% too narrow, by our tests.", "With spin–orbit coupling a gap in r²SCAN is usually too narrow, so it needn't be nearer the real one than the gap without."], "caution": "Some of these results are doubtful; see the notes after them.", "structure": {"cell": {"a": 10.858, "b": 4.46, "c": 4.249}, "sites": [["Pb", "2a", 0, 0.1962, 0], ["B", "4b", 0.1221, 0.6741, 0.4926], ["B", "4b", 0.2485, 0.8233, 0.9653], ["O", "2a", 0, 0.7641, 0.3852], ["O", "4b", 0.1367, 0.7304, 0.8245], ["O", "4b", 0.1446, 0.3609, 0.419], ["O", "4b", 0.2194, 0.872, 0.3197]], "relaxed_in": "r²SCAN", "starting_structure": "a measured one from the Crystallography Open Database"}, "values": {"largest_longitudinal_e_C_per_m2": 0.84, "largest_longitudinal_d_pC_per_N": 2.5, "largest_shear_d_pC_per_N": 4.3, "size_of_hydrostatic_d_pC_per_N": 5.0, "largest_longitudinal_g_mV_m_per_N": 20.1, "largest_thickness_coupling_k2_percent": 1.6, "largest_shear_thickness_coupling_k2_percent": 1.4, "largest_clamped_film_e31f_C_per_m2": 0.98, "largest_harvesting_figure_GPa": 7.5, "e_C_per_m2": {"e15": 0.45, "e24": 0.49, "e31": 1.01, "e32": 1.03, "e33": 0.29}, "d_pC_per_N": {"d15": 3.4, "d24": 4.3, "d31": 2.8, "d32": 2.4, "d33": -0.1}, "elastic_constants_GPa": {"C11": 301, "C12": 81.5, "C13": 68.9, "C22": 342, "C23": 62.5, "C33": 366, "C44": 116, "C55": 134, "C66": 129}}, "ground_state": {"method": "r²SCAN", "program": "dft", "energy_above_hull_meV_per_atom": 0, "magnetic_order": "none"}, "notes_on_the_results": {"notes": ["The longitudinal e is largest in size along (x, y, z) = (0.00, 0.78, 0.62), at +0.84 C/m². Of that, +0.09 comes from the electrons with the atoms held, and +0.75 from the atoms' shifts, to which the vibration at 104 cm⁻¹ (43% Pb, 43% O and 14% B, by kinetic energy) gives +0.69.", "A plate's most nearly longitudinal thickness vibration has a coupling k² of up to 1.6%, with the plate's normal along (x, y, z) = (0.82, 0.00, 0.57). Along it, the static permittivity with the cell held is 12.9, and the stiffness against stretching is 324 GPa. A shear thickness vibration's k² is up to 1.4%, with the normal along a. Its motion is along (x, y, z) = (0.00, 0.00, 1.00), with an e of 0.45 C/m² in size and a stiffness at zero field of 134 GPa. The static permittivity along that normal is 12.0.", "In a film that its substrate holds in the plane, the transverse coefficient e₃₁,f, which is the charge on its faces for a stretch in the plane, is up to 0.98 C/m² in size, with the film's normal along c. With that normal, e₃₁,f is +0.98 C/m² for a stretch along (x, y, z) = (0.00, 1.00, 0.00), against +0.96 for one across that. Of the +0.98, +0.40 comes from the electrons with the atoms held, and +0.58 from the atoms' shifts, to which the vibration at 104 cm⁻¹ (43% Pb, 43% O and 14% B, by kinetic energy) gives +0.86. The harvesting figure e₃₁,f²/ε is up to 7.5 GPa, with the normal along c, where the film's relative permittivity is 14.7.", "In size, the largest longitudinal d is 2.5 pC/N, along (x, y, z) = (0.00, 0.82, 0.57). The largest voltage coefficient g of a plate with electrodes on its faces, which is d over the free crystal's permittivity, both along its normal, is 20.1 mV m/N, along (x, y, z) = (0.84, 0.00, 0.54). The largest shear coefficient of any cut is 4.3 pC/N in size, with the field along b, and the shear in a plane that contains the field. The hydrostatic coefficient, which is the polarisation that an equal pressure on all sides gives, is 5.0 pC/N in size. For a field along the polar axis, in whichever sense gives the larger result, the least of the three principal strain coefficients is −0.1 pC/N. That is no further from zero than its error of 0.8 pC/N, so its sign isn't settled."]}, "run_times": {"this_property": ["r²SCAN DFPT Γ-point phonons, permittivity and Born charges with their ground state (24 atoms, 60 k-points, further k-points of its own for the field's response): 50 s on 16 vCPUs (AMD EPYC).", "r²SCAN single point with Berry-phase polarisation, 7 runs (24 atoms, 108 k-points): 20 to 24 s each on 4 vCPUs (AMD EPYC), summing to 2.7 min.", "Together these used 24 vCPU-minutes."]}}